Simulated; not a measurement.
{"formula": "Cu3MnSe2S2", "space_group": "Cmm2", "property": "lattice thermal conductivity", "of": {"temperature_K": 300}, "method": {"name": "the phonons' Boltzmann equation with three-phonon, four-phonon and isotope scattering but none by spins, and wave-like tunnelling between branches, on forces from r²SCAN", "program": "The DFT code, phono3py 4.13 and FourPhonon 1.3, with our own scripts for the force constants", "known_error": "In our test of r²SCAN near 300 K on 44 crystals that are bonded in three dimensions, it lay typically 13% above single crystals' measured values and 50% above polycrystals', and one in ten was off by a factor of 2. None of those was a metal or a magnet, or held hydrogen."}, "notes": ["Se and S are ordered here on sites with like surroundings, over which a real sample may mix them at random. The conductivity is the ordered model's. Scattering by disorder is left out, so the disordered alloy's may be several times lower, above all where it mixes unlike masses.", "The conductivity is a mean over directions, for the perfect lattice as it is at 0 K, whether or not that survives to this temperature.", "The force constants were fitted to the forces in 82 randomly displaced supercells, without the long-range forces of Born charges, for which the crystal's gap in r²SCAN is too narrow.", "The strongest bonds set the cubic forces' share, which says little of a loosely held atom.", "The carriers' medians are weighted by the heat that each mode carries, and that of the free path needn't be the product of the other two. These medians follow whichever modes still carry the heat, so more scattering can raise them.", "Branches are counted from the lowest at each wavevector.", "The phonons' mesh has 1,386 wavevectors, and a listed mode's share of the heat is that of all its equivalent wavevectors together. The modes nearest Γ also stand for the longer waves that the mesh misses, so their shares, and those of the lowest frequencies, depend on the mesh. The four-phonon rates are sampled at random, so the lifetime and share of a mode that is scattered mostly that way can be far off.", "Tunnelling between branches is in the conductivity, and is left out of the shares of the heat and of the medians.", "The grains' walls are taken to scatter every phonon. The values by axis within one grain include tunnelling.", "An element's sites are numbered in the order in which the structure lists them.", "The heat capacity and the diffusivity too are the vibrations' alone.", "Wavevectors q are in the reciprocal axes of the conventional cell.", "The remaining notes are on the crystal's structure and ground state.", "r²SCAN can choose the wrong magnetic order, or give one to a crystal that really has none."], "caution": "The crystal's structure or ground state is in some doubt; see the notes after the results.", "values": {"conductivity_W_per_m_K": 5.1, "conductivity_by_axis_W_per_m_K": {"a": 4.8, "b": 5.3, "c": 5.0}, "isotopically_pure_conductivity_W_per_m_K": 5.1, "conductivity_in_100_nm_grains_W_per_m_K": 2.5, "conductivity_by_axis_within_one_100_nm_grain_W_per_m_K": {"a": 2.5, "b": 2.5, "c": 2.5}, "frequency_below_which_heat_is_carried_in_100_nm_grains_cm-1": {"50%": 44, "90%": 77}, "percent_of_heat_by_the_lowest_three_branches_in_100_nm_grains": 84, "lattice_thermal_diffusivity_mm2_per_s": 2.7, "isochoric_heat_capacity_MJ_per_m3_K": 1.84, "heat_carriers": {"median_free_path_nm": 110, "median_speed_km_per_s": 1.9, "median_lifetime_ps": 46, "percent_of_heat_capacity_that_carries_half_the_heat": 0.61}, "frequency_below_which_heat_is_carried_cm-1": {"50%": 32, "90%": 63}, "percent_of_heat_by_frequency_cm-1": {"0 to 20": 19, "20 to 30": 25, "30 to 40": 18, "40 to 50": 18, "50 to 60": 8, "60 to 70": 6, "70 to 80": 3, "over 80": 4}, "percent_of_heat_by_branch": {"1": 29, "2": 29, "3": 34, "4": 2, "5": 2, "6": 2, "7 to 24": 2}, "modes_that_carry_the_most_heat": [{"branch": 3, "at": "q = (1/9, 0, 1/11)", "equivalent_wavevectors": 4, "frequency_cm-1": 27, "speed_km_per_s": 3.5, "lifetime_ps": 110, "percent_of_heat": 3.1}, {"branch": 3, "at": "q = (1/9, 0, 0)", "equivalent_wavevectors": 2, "frequency_cm-1": 19, "speed_km_per_s": 3.7, "lifetime_ps": 180, "percent_of_heat": 2.7}, {"branch": 3, "at": "q = (0, 1/7, 0)", "equivalent_wavevectors": 2, "frequency_cm-1": 22, "speed_km_per_s": 3.6, "lifetime_ps": 130, "percent_of_heat": 2.6}, {"branch": 3, "at": "q = (0, 0, 1/11)", "equivalent_wavevectors": 2, "frequency_cm-1": 22, "speed_km_per_s": 3.9, "lifetime_ps": 130, "percent_of_heat": 2.6}, {"branch": 3, "at": "q = (0, 1/7, 1/11)", "equivalent_wavevectors": 4, "frequency_cm-1": 29, "speed_km_per_s": 3.4, "lifetime_ps": 89, "percent_of_heat": 2.5}, {"branch": 1, "at": "q = (1/9, 1/7, 1/11)", "equivalent_wavevectors": 8, "frequency_cm-1": 19, "speed_km_per_s": 1.9, "lifetime_ps": 140, "percent_of_heat": 2.2}, {"branch": 3, "at": "q = (1/9, 1/7, 1/11)", "equivalent_wavevectors": 8, "frequency_cm-1": 34, "speed_km_per_s": 3.4, "lifetime_ps": 47, "percent_of_heat": 2.2}, {"branch": 2, "at": "q = (1/9, 1/7, 0)", "equivalent_wavevectors": 4, "frequency_cm-1": 15, "speed_km_per_s": 1.9, "lifetime_ps": 240, "percent_of_heat": 2.1}], "heat_capacity_weighted_anharmonic_linewidth_percent_of_frequency": 2.5, "cubic_forces_at_classical_thermal_displacements_percent_of_harmonic": 24, "four_phonon_percent_of_heat_carrying_phonons_scattering": 16, "tunnelling_percent_of_conductivity": 1}, "structure": {"cell": {"a": 7.626, "b": 7.935, "c": 5.511}, "sites": [["Cu", "2a", 0, 0, 0], ["Cu", "4c", 0.25, 0.25, 0.4804], ["Mn", "2a", 0, 0, 0.4924], ["Se", "4d", 0.2503, 0, 0.7342], ["S", "4e", 0, 0.2244, 0.2602]], "relaxed_in": "r²SCAN", "starting_structure": "a calculated one, made by putting other elements into a structure from the Materials Project or the Crystallography Open Database and relaxing it with the learned potential PET-OMat"}, "ground_state": {"method": "r²SCAN", "program": "dft", "energy_above_hull_meV_per_atom": 45, "magnetic_order": "antiferromagnetic"}, "notes_on_the_results": {"notes": ["The forces are those of the antiferromagnetic state that was calculated, at 0 K. Its spins then have less symmetry than the crystal, so the fit averages the force constants over their domains, and misses the harmonic forces by 1.7%. Heat that the spins carry is left out, and so is their scattering of phonons. That scattering would lower the lattice's part, above all where the spins are disordered. In our test at 300 K, MnF₂, MnO and MnTe, and NiO and Fe₂O₃ with a U, came out at 0.7 to 1.4 times their measured conductivities, but Cr₂O₃ at 3.4 times.", "The conductivity would be 20% higher without four-phonon scattering, and 1% lower in the relaxation-time approximation.", "Our own correction for the longest sound waves, which phono3py's mesh samples poorly, gives 13% of the conductivity.", "By the fitted force constants, the lowest optical mode at Γ is 66 cm⁻¹, with 69% of its kinetic energy on Cu (40% on Cu2 and 30% on Cu1) and 26% on Se; and the lowest mode of the waves that double the cell, at q = (0, 0, 1/2), is 37 cm⁻¹, moving the atoms mostly along b, with 42% of its kinetic energy on Cu (41% on Cu2) and 39% on Se. Under 40 cm⁻¹ the fit can be off by tens of cm⁻¹, and can hide a weak instability. A mode can be low because its atoms are heavy, so these shares needn't show which atom is held most loosely.", "A separate calculation of its harmonic spectrum, by frozen waves, found no imaginary mode at its own wavevectors.", "The remaining notes are on the crystal's structure and ground state.", "In its magnetic order, a distortion strains the crystal by up to 0.2%, which is averaged out in the structure that is given.", "Calculated moments can open a gap as narrow as this crystal's in one that is really a metal, as r²SCAN's do in TaSe₂, though a real gap may also be wider."]}, "run_times": {"this_property": ["Drawing of randomly displaced supercells: 1 s on 4 vCPUs (Intel Xeon).", "r²SCAN single point, 90 runs (spin-polarised): from 39 s (48 atoms, 16 k-points) to 3.2 min (80 atoms, 20 k-points) on 16 vCPUs (AMD EPYC), summing to 2.5 h.", "phono3py and FourPhonon, phonon Boltzmann transport with three-phonon scattering and randomly sampled four-phonon processes, after a fit of force constants to given forces (8 atoms, 1,386 three-phonon q-points): 4.5 min on 16 vCPUs (AMD EPYC).", "Together these used 42 vCPU-hours."]}}